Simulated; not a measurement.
{"material": "Lu on InAs(110)", "family": "semiconductors under one contact", "design": {"semiconductor": "InAs", "face": "(110)", "contact": "Lu"}, "name": "Lu on InAs(110)", "semiconductor": "InAs", "semiconductor_face": "(110)", "contact": "Lu", "contact_structure": "hcp", "contact_space_group": "P6_3/mmc", "spin": "none, so any magnetic order is left out", "terminating_element": null, "segregated_element": null, "method": "Periodic cells of alternating semiconductor and contact, each with two interfaces and its own orientation of the contact, which takes the strain. The learned potential PET-MAD chose each cell's endings and arrangement. Our DFT code then relaxed all but the semiconductor's middle in r²SCAN (PAW, 480 eV). A barrier joins r²SCAN's Fermi level to the bulk's HSE06 band edges through the electrostatic potential in that middle, with spin–orbit coupling in the valence edge. It and the interface energy are means of the cell's two interfaces. The interface energy is against the bulk semiconductor and the strained contact, whose strain energy is the learned potential's, at the chemical potentials given, which are in the middle of any range that is left free, and against the pure element for any added atoms. That with no reservoir has each cell at the potentials that favour it least, of those that the two crystals allow. A relaxation has settled once its forces are under 0.12 eV/Å and the next step promises under 0.03 eV, or once they are under 0.35 eV/Å and two steps have gained under 0.03 eV.", "check_against_measurements": {"summary": "The calculated electron barriers were compared with 84 published values, for cleanly laid metals and a few silicides on 16 semiconductors, and their difference between two semiconductors under one contact was 0.42 eV off (root mean square), or 0.38 eV without two partly finished cases. Diamond, SiC, GaN and ZnO were then set aside, as their barriers had been 0.6 to 1.2 eV off in separate checks of changing the contact, and on the other eleven it was 0.30 eV off, against 0.58 eV for predicting none, with barriers that were 0.16 eV too low on average, and nearly 0.4 eV on ZnS, ZnTe and CdTe. The difference between two contacts on one III–V crystal was worse than predicting none, and so was that between two nitrides or other such compounds on Si or Ge. On Ge, counting a later comparison, six of the seven contacts that were calculated under 0.35 eV measure 0.49 to 0.60. The ordered alloys, InAs, GaSb, AlSb, AlP, BP, BAs, BeTe, CdSe, the polar faces of CdS, compound contacts on any of these but Si and Ge, hole barriers, interface energies and the effect of changing the face are unchecked.", "properties": {"electron barrier": {"bar": "missed, with an error in a change of 0.42 eV, against a bar of 0.40 and 1.50 for predicting no change, once two partly finished cases are counted", "least_change_taken_as_resolved": "0.45 eV"}}, "failed": {"a barrier's change between two contacts on one III–V crystal": "an error in a change of 0.22 eV, against a bar of 0.40 and 0.17 for predicting no change", "a barrier's change between two nitrides or other such compounds on Si or Ge": "an error in a change of 0.36 eV, against a bar of 0.40 and 0.26 for predicting no change"}}, "known_limit": "Where our DFT code holds a lanthanide's 4f shell in the core, it uses pslibrary's PAW files with an added f projector. That projector was set by agreement with VASP, so a repeat in VASP isn't wholly independent.", "notes": ["arsenic's chemical potential is against its layers as r²SCAN relaxed them, which lie much further apart than in grey arsenic", "the 4f electrons of Lu are held in the core, as for a trivalent atom", "every interface is clean and at 0 K; the search lets the outer 3 to 4 Å of each crystal mix, which for a reactive metal can take up most or all of the contact, as that may be only 11 Å thick", "the search is short and can miss the lowest arrangement, and the barriers have no image lowering or band bending", "the k-mesh is shifted to leave out the zone's centre, so states at a band's very edge aren't sampled; a negative barrier means that the Fermi level lies in the band, and its size is rough", "VASP supplied the band edges' small steps from the k-mesh to the true extrema, and the spin–orbit shift"], "caution": "Some of these results are doubtful; see the notes after them.", "electron_barrier_eV": -0.39, "hole_barrier_eV": 0.64, "hse06_band_gap_eV": 0.25, "interface_energy_J_per_m2": -3.87, "interface_energy_with_no_reservoir_J_per_m2": -3.59, "values_are": "means over the cells", "cells_without_a_result": 0, "barrier_standard_error_eV": 0.21, "barrier_standard_error_is": "from the difference between a cell's two interfaces", "chemical_potentials_against_the_elements_eV": {"In": -0.39, "As": -0.39, "Lu": 0.0}, "cells": [{"contact_face": "(10-10)", "contact_strains_percent": [6.3, -3.3], "area_angstrom2": 79.1, "formula": "As45In38Lu41", "electron_barrier_eV": -0.39, "hole_barrier_eV": 0.64, "interface_energy_J_per_m2": -3.87, "rough_electron_barriers_at_the_semiconductors_upper_and_lower_faces_from_the_field_in_its_middle_eV": [-0.61, -0.18], "depth_of_the_deepest_atom_whose_bonding_differs_from_the_bulks_angstrom": 4.3, "k_mesh": [4, 4, 1], "largest_force_eV_per_angstrom": 0.099, "relaxation_settled": true, "thickest_mixed_layer_angstrom": 6.0, "contact_atoms": 41, "contact_atoms_over_3.6_angstrom_from_the_semiconductors": 8, "structure_from_the_learned_potential": {"lattice_angstrom": [[4.319, 6.108, 0.0], [-8.638, 6.108, 0.0], [-4.368, 2.523, 41.73]], "species": ["Lu", "Lu", "Lu", "Lu", "As", "As", "As", "As", "As", "As", "Lu", "Lu", "Lu", "Lu", "Lu", "Lu", "As", "As", "As", "In", "In", "In", "Lu", "In", "Lu", "As", "In", "In", "In", "As", "As", "In", "In", "As", "In", "As", "In", "As", "In", "As", "In", "As", "In", "As", "In", "As", "In", "As", "In", "As", "In", "As", "In", "As", "In", "As", "In", "As", "In", "As", "In", "As", "In", "As", "In", "As", "In", "As", "In", "As", "In", "As", "In", "In", "As", "As", "In", "As", "In", "As", "In", "As", "Lu", "Lu", "Lu", "In", "As", "In", "As", "In", "In", "As", "Lu", "Lu", "Lu", "Lu", "Lu", "Lu", "As", "In", "As", "As", "As", "As", "Lu", "Lu", "Lu", "Lu", "Lu", "Lu", "Lu", "Lu", "Lu", "Lu", "Lu", "Lu", "Lu", "Lu", "Lu", "Lu", "Lu", "Lu", "Lu", "Lu"], "cartesian_positions_angstrom": [[-2.264, 6.661, -17.908], [-0.217, 0.608, -17.844], [-4.394, 3.577, -17.824], [2.015, 3.666, -17.839], [-0.08, 5.104, -16.489], [-2.275, 2.066, -16.455], [-6.876, 7.578, -16.241], [-4.716, 10.756, -16.12], [-4.08, 5.643, -15.991], [-1.892, 8.672, -15.96], [-6.613, 5.164, -14.945], [-4.655, 8.341, -14.864], [-0.072, 2.826, -14.807], [1.908, 5.937, -14.703], [-1.779, 6.218, -14.569], [-3.82, 3.14, -14.363], [2.027, 3.658, -13.203], [-1.007, 1.25, -12.675], [-0.149, 7.152, -12.589], [-4.638, 5.431, -12.342], [-2.703, 8.269, -12.359], [-1.54, 4.229, -12.285], [-4.442, 10.897, -12.073], [-6.889, 7.434, -11.959], [1.368, 8.209, -10.478], [-4.35, 4.453, -9.831], [-2.36, 9.229, -9.672], [-0.516, 4.06, -9.588], [-6.549, 8.988, -9.504], [-4.554, 10.734, -9.45], [-2.158, 1.734, -7.782], [-4.252, 5.986, -7.632], [0.015, 6.084, -7.627], [-2.16, 7.627, -7.578], [-0.095, 0.121, -7.407], [-6.426, 7.475, -7.414], [-2.16, 9.162, -5.399], [-4.319, 4.581, -5.399], [-6.478, 9.162, -5.399], [-4.319, 10.689, -5.399], [-2.16, 3.054, -5.399], [0.0, 4.581, -5.399], [-4.319, 6.108, -3.239], [-2.16, 7.635, -3.239], [-8.638, 6.108, -3.239], [-6.478, 7.635, -3.239], [0.0, 6.108, -3.239], [-2.16, 1.527, -3.239], [-2.16, 9.162, -1.08], [-4.319, 4.581, -1.08], [-6.478, 9.162, -1.08], [-4.319, 10.689, -1.08], [-2.16, 3.054, -1.08], [0.0, 4.581, -1.08], [-4.319, 6.108, 1.08], [-2.16, 7.635, 1.08], [-8.638, 6.108, 1.08], [-6.478, 7.635, 1.08], [0.0, 6.108, 1.08], [-2.16, 1.527, 1.08], [-2.16, 9.162, 3.239], [-4.319, 4.581, 3.239], [-6.478, 9.162, 3.239], [-4.319, 10.689, 3.239], [-2.16, 3.054, 3.239], [0.0, 4.581, 3.239], [-4.319, 6.108, 5.399], [-2.16, 7.635, 5.399], [-8.638, 6.108, 5.399], [-6.478, 7.635, 5.399], [0.0, 6.108, 5.399], [-2.16, 1.527, 5.399], [-1.998, 3.262, 7.352], [-2.181, 9.247, 7.41], [-4.465, 10.693, 7.597], [0.123, 4.804, 7.66], [1.93, 2.81, 7.725], [-4.336, 4.627, 7.811], [0.299, 0.688, 9.273], [-2.425, 7.552, 9.536], [-5.145, 6.603, 9.645], [-1.842, 2.277, 9.835], [-1.165, 5.181, 10.135], [-4.188, 9.652, 10.135], [-0.157, 9.151, 10.444], [1.794, 4.715, 11.305], [-2.326, 10.172, 12.018], [-8.495, 6.037, 12.098], [0.1, 6.794, 12.142], [-0.455, 2.8, 12.148], [-5.931, 8.02, 12.264], [-3.053, 4.711, 12.255], [-2.715, 7.533, 12.597], [-3.081, 2.283, 14.042], [-5.17, 5.042, 14.038], [-0.936, 5.114, 14.161], [-5.3, 10.508, 14.528], [0.898, 1.5, 14.744], [-4.616, 7.771, 14.87], [-1.423, 7.831, 15.564], [2.797, 6.945, 15.723], [0.905, 3.967, 15.805], [-2.972, 11.2, 15.835], [-3.19, 4.478, 16.004], [-1.24, 3.065, 17.359], [-5.317, 6.245, 17.292], [0.878, 6.166, 17.452], [-3.5, 9.106, 17.497], [-0.224, 9.2, 18.158], [4.244, 6.137, 18.092], [-2.233, 6.161, 18.214], [1.958, 3.073, 18.246], [1.977, 7.675, 20.339], [-2.26, 10.743, 20.272], [-0.159, 4.606, 20.412], [-4.488, 7.606, 20.279], [-1.245, 7.687, 21.031], [3.124, 4.624, 20.962], [-3.39, 4.602, 21.004], [0.902, 1.523, 21.001], [0.959, 6.141, 23.288], [-3.436, 9.203, 23.074], [-1.228, 3.03, 23.233], [-5.577, 6.147, 23.099]]}, "structure_relaxed_in_r2scan": {"lattice_angstrom": [[4.319, 6.108, 0.0], [-8.638, 6.108, 0.0], [-4.374, 2.528, 41.856]], "species": ["Lu", "Lu", "Lu", "Lu", "As", "As", "As", "As", "As", "As", "Lu", "Lu", "Lu", "Lu", "Lu", "Lu", "As", "As", "As", "In", "In", "In", "Lu", "In", "Lu", "As", "In", "In", "In", "As", "As", "In", "In", "As", "In", "As", "In", "As", "In", "As", "In", "As", "In", "As", "In", "As", "In", "As", "In", "As", "In", "As", "In", "As", "In", "As", "In", "As", "In", "As", "In", "As", "In", "As", "In", "As", "In", "As", "In", "As", "In", "As", "In", "In", "As", "As", "In", "As", "In", "As", "In", "As", "Lu", "Lu", "Lu", "In", "As", "In", "As", "In", "In", "As", "Lu", "Lu", "Lu", "Lu", "Lu", "Lu", "As", "In", "As", "As", "As", "As", "Lu", "Lu", "Lu", "Lu", "Lu", "Lu", "Lu", "Lu", "Lu", "Lu", "Lu", "Lu", "Lu", "Lu", "Lu", "Lu", "Lu", "Lu", "Lu", "Lu"], "cartesian_positions_angstrom": [[-2.247, 6.676, -17.928], [-0.175, 0.612, -17.88], [-4.389, 3.624, -17.87], [2.027, 3.672, -17.874], [-0.07, 5.124, -16.501], [-2.24, 2.1, -16.464], [-6.884, 7.621, -16.235], [-4.726, 10.786, -16.151], [-4.047, 5.671, -16.015], [-1.851, 8.673, -15.973], [-6.587, 5.164, -15.066], [-4.631, 8.371, -14.949], [-0.055, 2.842, -14.768], [1.933, 5.955, -14.704], [-1.797, 6.226, -14.563], [-3.814, 3.141, -14.373], [2.054, 3.692, -13.17], [-0.969, 1.236, -12.618], [-0.126, 7.145, -12.583], [-4.643, 5.413, -12.387], [-2.742, 8.228, -12.384], [-1.377, 4.359, -12.256], [-4.372, 10.893, -12.067], [-6.837, 7.417, -12.029], [1.467, 8.234, -10.496], [-4.373, 4.415, -9.852], [-2.392, 9.184, -9.713], [-0.409, 4.087, -9.537], [-6.578, 8.804, -9.543], [-4.641, 10.64, -9.444], [-2.138, 1.761, -7.78], [-4.252, 5.938, -7.662], [-0.016, 6.15, -7.632], [-2.218, 7.642, -7.558], [-0.119, 0.082, -7.452], [-6.438, 7.408, -7.364], [-2.16, 9.162, -5.399], [-4.319, 4.581, -5.399], [-6.478, 9.162, -5.399], [-4.319, 10.689, -5.399], [-2.16, 3.054, -5.399], [0.0, 4.581, -5.399], [-4.319, 6.108, -3.239], [-2.16, 7.635, -3.239], [-8.638, 6.108, -3.239], [-6.478, 7.635, -3.239], [0.0, 6.108, -3.239], [-2.16, 1.527, -3.239], [-2.16, 9.162, -1.08], [-4.319, 4.581, -1.08], [-6.478, 9.162, -1.08], [-4.319, 10.689, -1.08], [-2.16, 3.054, -1.08], [0.0, 4.581, -1.08], [-4.319, 6.108, 1.08], [-2.16, 7.635, 1.08], [-8.638, 6.108, 1.08], [-6.478, 7.635, 1.08], [0.0, 6.108, 1.08], [-2.16, 1.527, 1.08], [-2.16, 9.162, 3.239], [-4.319, 4.581, 3.239], [-6.478, 9.162, 3.239], [-4.319, 10.689, 3.239], [-2.16, 3.054, 3.239], [0.0, 4.581, 3.239], [-4.319, 6.108, 5.399], [-2.16, 7.635, 5.399], [-8.638, 6.108, 5.399], [-6.478, 7.635, 5.399], [0.0, 6.108, 5.399], [-2.16, 1.527, 5.399], [-2.014, 3.303, 7.321], [-2.179, 9.222, 7.441], [-4.455, 10.68, 7.606], [0.112, 4.831, 7.63], [1.899, 2.844, 7.754], [-4.332, 4.613, 7.749], [0.372, 0.689, 9.288], [-2.429, 7.52, 9.54], [-5.213, 6.359, 9.899], [-1.81, 2.245, 9.765], [-1.115, 5.17, 10.118], [-4.2, 9.592, 10.158], [-0.114, 9.072, 10.414], [1.758, 4.57, 11.336], [-2.248, 10.2, 11.938], [-8.488, 6.03, 12.096], [0.144, 6.785, 12.127], [-0.544, 2.788, 12.122], [-5.831, 8.053, 12.399], [-3.041, 4.716, 12.236], [-2.632, 7.589, 12.564], [-3.169, 2.297, 14.084], [-5.179, 5.152, 14.007], [-0.944, 5.096, 14.134], [-5.311, 10.55, 14.639], [0.748, 1.559, 14.655], [-4.395, 7.812, 15.034], [-1.486, 7.847, 15.577], [2.74, 6.968, 15.762], [0.887, 3.945, 15.824], [-2.949, 11.344, 15.81], [-3.224, 4.46, 16.022], [-1.238, 3.086, 17.385], [-5.285, 6.249, 17.312], [0.906, 6.097, 17.538], [-3.441, 9.196, 17.507], [-0.195, 9.15, 18.18], [4.226, 6.165, 18.106], [-2.209, 6.172, 18.22], [1.99, 3.082, 18.266], [1.995, 7.686, 20.425], [-2.237, 10.763, 20.303], [-0.174, 4.619, 20.479], [-4.45, 7.624, 20.316], [-1.243, 7.712, 21.095], [3.148, 4.611, 21.047], [-3.403, 4.614, 21.061], [0.94, 1.548, 21.08], [0.952, 6.155, 23.389], [-3.415, 9.236, 23.205], [-1.235, 3.074, 23.33], [-5.566, 6.162, 23.187]]}}], "notes_on_the_results": {"notes": ["in cell 1 the two interfaces together are rich in the semiconductor's anions, as the search could choose among a face's endings and add atoms; a real contact with fewer to draw on could have another barrier", "at electron barriers under 0.11 eV the Fermi level is inside r²SCAN's own conduction band, whose electrons may hold the barrier up", "in its cell the two crystals have mixed, so the interface isn't abrupt: the barrier there is that of the mixed layer found, and not of the contact's own crystal and face, and the interface energy includes the heat of that reaction, as far as this thin cell and short search let it go", "the search could add or remove atoms at the chemical potentials given, as if from a reservoir, and the interface energy includes what that gained; had the two crystals been their only source, with pure elements left over, the same cells would give −3.59 J/m², or less if those elements reacted in turn"]}, "run_times": ["structure search with the learned potential PET-MAD, 3 runs (124 to 168 atoms): 673 to 787 s each on 16 vCPUs (AMD EPYC).", "r²SCAN relaxation in our DFT code (124 atoms): 1,110 s on 16 vCPUs (AMD EPYC).", "r²SCAN single point in our DFT code (124 atoms): 698 s on 60 vCPUs (Intel Xeon)."]}